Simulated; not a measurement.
{"subject": "Diffusion of one Cr adatom on bare AlN(10-10)", "series": ["Adatoms on bare AlN(10-10), in which the adatom changes", "Cr adatoms on bare faces of compounds and semiconductors, in which the substrate changes"], "substrate": "The cell has Al₄₈N₄₈ and one adatom, in 10.56 × 9.95 Å at 118°, and is 24.4 Å high. The slab was cut from the bulk crystal, with 4 bilayers and a bare, relaxed back. The lowest 2 are held. Its lattice constants are r²SCAN+rVV10's. The clean slab was relaxed in each semilocal method, also from one random shake, which found nothing lower by over 0.02 eV.", "method": {"r²SCAN+rVV10": "Plane-wave PAW in the DFT code, with a cutoff of 510 eV (the middle of a smooth one), 2 × 2 k-points centred on Γ, Gaussian smearing of 0.01 eV extrapolated to zero, and a dipole correction. Spin is collinear, with a free moment. Each site and saddle is converged to 0.03 eV/Å on DFT's own forces, and each saddle's DFT curvature along its path is negative or nearly zero, unless a doubt says otherwise. Forces had an SCF tolerance of 1e-6 eV an atom, which is looser than the default. Each energy had the default, and the program's search for lower electronic states.", "rev-vdW-DF2": "Converged in the same way in the same cell, with a cutoff of 510 eV. Its points began at r²SCAN+rVV10's, and it had no search of its own for other sites or paths.", "PBEsol": "Converged in the same way in the same cell, with a cutoff of 510 eV. Its points began at r²SCAN+rVV10's, and it had no search of its own for other sites or paths.", "HSE06+D3(BJ)": "Single points on r²SCAN+rVV10's structures, at 510 eV, with the search for lower electronic states. D3 has its published weights, under which its coefficients can jump along a path, so the barriers are HSE06's without it. Only each route's highest saddle was repeated.", "search": "The learned potential PET-OMat-S v1.0.0, corrected to this case's 87 r²SCAN+rVV10 points, proposed the structures. From 14 unlike places it found 4 sites and traced 8 paths between sites. Exchange with the surface's atoms isn't covered. Every energy here is DFT's, but which sites a saddle joins, and the stability of each point in other directions, rest on that corrected potential. One more round let routes stop at minima beneath the surface that lie above the lowest site, and gave no clearly lower route on the corrected potential.", "left_out": "The energies have no zero-point or thermal part, and no spin–orbit coupling. The cell is neutral, and the surface has no defects but those named."}, "known_errors": ["Against 87 measured barriers on flat faces, mostly of metals, r²SCAN+rVV10's median error is 26% (0.08 eV), more often too high than too low, which misses our mark of 20%. Between cases that share an adatom or a substrate and differ by over 0.1 eV, it has the right order in 169 of 186 pairs, with a mean error of 47% of the mean difference. The measurements have errors too, and those of different laboratories sometimes differ severalfold. Only 9 of them aren't on metals (Ge(001), Si(001), TiO2(110), graphene), and there the median error is 31% (0.09 eV), or 26% in PBEsol.", "Against 26 measured adsorption energies of metal atoms, nearly all on metals, r²SCAN+rVV10's median error is 26% (0.53 eV; always guessing the measured median gives 15%), and it binds too strongly in 21. That misses our mark of 10%.", "A harder search from other starts, begun on another potential, was made for 19 random cases of this sort (4 slower ones, on the less symmetric faces above all, had not ended, and may do worse). It changed 1 of 18 barriers by over 0.03 eV (+0.12 eV), and 3 more had a value in only one of the searches. Rearranged structures are only met by chance, and it met one over 0.1 eV below the usual search's lowest in 4 of those cases. In one its lowest site was 0.1 eV (3%) lower.", "Thicker or wider slabs of this sort weren't tried with an adatom."], "meanings": "An adsorption energy is from the clean slab and the free atom, and is negative where the atom binds. A barrier for hopping is the highest saddle on the lowest route that was found from the adatom's lowest site to a copy of it, less that site's energy. A structure counts as rearranged, and not as a site, if an atom of the slab has left its place, or if the adatom lies over 2 Å below where it would touch the slab from above (by covalent radii).", "doubts": ["Some of these results are doubtful; see the notes after them."], "energies_eV": {"barrier for hopping, in the easiest direction": {"r²SCAN+rVV10": 0.229, "rev-vdW-DF2": 0.206, "PBEsol": 0.214, "HSE06": 0.307}, "barrier for hopping, in any other direction": {"r²SCAN+rVV10": 0.994, "rev-vdW-DF2": 1.176, "PBEsol": 1.219, "HSE06": 1.019}, "adsorption energy": {"r²SCAN+rVV10": -1.916, "rev-vdW-DF2": -2.055, "PBEsol": -2.096, "HSE06+D3(BJ)": -2.001}}, "agreement_between_methods": ["The barrier for hopping spans 0.101 eV among these 4 methods, or 42% of their mean size.", "The adsorption energy spans 0.180 eV among these 4 methods, or 9% of their mean size.", "They agree on the sign of each energy that more than one of them gives."], "rates_per_second": {"about": "At 25, 100, 250 and 400 °C, for crossing one copy of that saddle from the site that its barrier counts from, by transition-state theory with no tunnelling or recrossing. Every method takes r²SCAN+rVV10's prefactors, which treat the adatom alone, on a held slab, as a quantum harmonic oscillator. The prefactors haven't been checked against measurements, and an error of 0.1 eV in a barrier changes a rate 49-fold at 25 °C and 5.6-fold at 400 °C.", "hopping, in the easiest direction": {"prefactor": "1.0e13, 9.9e12, 9.7e12, 9.6e12 (assumed to be that for hopping in any other direction, so these rates may be tenfold off or more)", "r²SCAN+rVV10": "1.4e9, 8.0e9, 6.0e10, 1.8e11", "rev-vdW-DF2": "3.3e9, 1.6e10, 1.0e11, 2.7e11", "PBEsol": "2.4e9, 1.3e10, 8.4e10, 2.4e11", "HSE06": "6.5e7, 7.0e8, 1.1e10, 4.8e10", "fastest_over_slowest": "51, 23, 9.4, 5.7"}, "hopping, in any other direction": {"prefactor": "1.0e13, 9.9e12, 9.7e12, 9.6e12 (from vibrations of 2.1, 3.7 and 7.7 THz at the site, and 1.9 and 3.3 THz across the saddle)", "r²SCAN+rVV10": "1.6e-4, 3.7e-1, 2.6e3, 3.5e5", "rev-vdW-DF2": "1.3e-7, 1.3e-3, 4.5e1, 1.5e4", "PBEsol": "2.5e-8, 3.4e-4, 1.7e1, 7.2e3", "HSE06": "6.0e-5, 1.7e-1, 1.5e3, 2.2e5", "fastest_over_slowest": "6.4e3, 1.1e3, 1.5e2, 48"}}, "routes_in_r²SCAN+rVV10": {"barrier for hopping, in the easiest direction": "The route runs along [1-210]. On the corrected potential the route has 1 move, of 3.1 Å, and advances by (2.7, 1.5) Å. At its highest saddle it is mostly the surface's atoms that move.", "barrier for hopping, in any other direction": "The route runs across [1-210]. On the corrected potential the route has 2 moves, of 1.1 and 3.9 Å, and advances by (2.3, -4.4) Å."}, "sites_and_saddles_in_r²SCAN+rVV10": {"lowest site": {"nearest_neighbours_A": "1 N at 1.96, 1 Al at 2.76", "height_over_the_clean_slab's_outermost_atom_A": 1.75, "most_displaced_atom_of_the_slab": "Al, by 0.30 Å", "adatom's_Bader_charge_e": 0.34, "adatom's_Hirshfeld_moment_muB": 4.15, "cell's_moment_muB": 4.0, "highest_filled_and_lowest_empty_level_at_the_sampled_k_points_from_the_vacuum_eV": {"r²SCAN+rVV10": [-4.0, -2.76], "HSE06+D3(BJ)": [-4.15, -2.23]}, "atoms_around_the_adatom_A": "Cr 0.00 0.00 0.00; N 0.46 -0.87 -1.69; Al -1.04 1.95 -1.65; Al 1.56 0.44 -2.55; Al -1.23 -1.05 -2.55; N 0.63 2.08 -2.61; N -2.08 0.63 -2.61; Al 1.31 -2.45 -1.95; N 3.18 0.60 -1.74; N -2.27 -2.31 -1.74"}, "saddle of the hop in the easiest direction": {"energy_over_the_lowest_site_eV": 0.229, "nearest_neighbours_A": "1 N at 1.90", "height_over_the_clean_slab's_outermost_atom_A": 1.77, "most_displaced_atom_of_the_slab": "Al, by 0.19 Å", "adatom's_Bader_charge_e": 0.41, "adatom's_Hirshfeld_moment_muB": 4.14, "cell's_moment_muB": 4.0, "highest_filled_and_lowest_empty_level_at_the_sampled_k_points_from_the_vacuum_eV": {"r²SCAN+rVV10": [-3.87, -3.13], "HSE06+D3(BJ)": [-3.97, -2.65]}, "adatom's_rough_share_of_the_motion_along_the_path": 0.15, "atoms_around_the_adatom_A": "Cr 0.00 0.00 0.00; N 0.29 -0.54 -1.80; Al 1.16 -2.17 -1.80; Al 1.42 0.73 -2.60; Al -1.40 -0.77 -2.60; Al -1.19 2.22 -1.81; N 0.50 2.37 -2.63; N -2.25 0.91 -2.63; N 3.03 0.90 -1.77; N -2.43 -2.02 -1.77"}, "saddle of the hop in another direction": {"energy_over_the_lowest_site_eV": 0.994, "nearest_neighbours_A": "1 Al at 2.83, 1 Al at 2.85", "height_over_the_clean_slab's_outermost_atom_A": 2.2, "most_displaced_atom_of_the_slab": "Al, by 0.06 Å", "adatom's_Bader_charge_e": 0.14, "adatom's_Hirshfeld_moment_muB": 5.3, "cell's_moment_muB": 6.0, "highest_filled_and_lowest_empty_level_at_the_sampled_k_points_from_the_vacuum_eV": {"r²SCAN+rVV10": [-4.46, -2.58], "HSE06+D3(BJ)": [-4.58, -2.54]}, "adatom's_rough_share_of_the_motion_along_the_path": 0.97, "atoms_around_the_adatom_A": "Cr 0.00 0.00 0.00; Al 1.16 1.09 -2.34; Al -1.57 -0.37 -2.35; N 0.13 -0.27 -3.07; N 0.33 2.65 -2.20; N -2.41 1.19 -2.20; Al 1.02 -1.94 -2.97; N 2.67 -1.73 -2.19; N -0.06 -3.19 -2.19; Al -1.31 2.44 -2.97"}, "other site 1": {"energy_over_the_lowest_site_eV": 0.055, "nearest_neighbours_A": "2 N at 2.33, 1 Al at 2.48, 1 N at 2.67, 2 Al at 2.93", "height_over_the_clean_slab's_outermost_atom_A": 1.44, "most_displaced_atom_of_the_slab": "Al, by 0.21 Å", "adatom's_Bader_charge_e": 0.42, "adatom's_Hirshfeld_moment_muB": 4.85, "cell's_moment_muB": 6.0, "highest_filled_and_lowest_empty_level_at_the_sampled_k_points_from_the_vacuum_eV": {"r²SCAN+rVV10": [-4.32, -3.01]}, "atoms_around_the_adatom_A": "Cr 0.00 0.00 0.00; N -0.76 -1.70 -1.40; N 1.84 -0.31 -1.40; Al 0.27 -0.51 -2.41; N -0.62 1.16 -2.33; Al -2.30 1.08 -1.45; Al 0.38 2.51 -1.45; Al 0.01 -3.30 -1.64; Al 2.73 -1.84 -1.64; Al -2.47 -1.94 -2.16; Al 2.98 0.97 -2.16; N -3.35 -0.27 -2.24; N 2.09 2.63 -2.24"}, "other site 2": {"energy_over_the_lowest_site_eV": 0.099, "nearest_neighbours_A": "1 N at 1.92, 1 Al at 2.59", "height_over_the_clean_slab's_outermost_atom_A": 1.92, "most_displaced_atom_of_the_slab": "Al, by 0.30 Å", "adatom's_Bader_charge_e": 0.42, "adatom's_Hirshfeld_moment_muB": 4.24, "cell's_moment_muB": 4.0, "highest_filled_and_lowest_empty_level_at_the_sampled_k_points_from_the_vacuum_eV": {"r²SCAN+rVV10": [-4.0, -2.55]}, "atoms_around_the_adatom_A": "Cr 0.00 0.00 0.00; N -0.14 0.07 -1.91; Al 0.76 -1.62 -1.87; Al 0.98 1.31 -2.73; Al -1.80 -0.17 -2.72; N 2.59 1.51 -1.91; N -2.87 -1.41 -1.92; N 2.39 -1.41 -2.78; Al -1.66 2.90 -2.13; N -0.33 -2.86 -2.77; Al 3.41 -0.05 -2.11; N 0.07 2.97 -2.77; N -2.68 1.51 -2.77; Al -2.03 -2.95 -2.11"}}, "clean_surface": {"band_edges_on_a_Γ_centred_2x2_mesh_from_the_vacuum_eV": {"r²SCAN+rVV10": [-5.83, -2.68], "HSE06+D3(BJ)": [-6.3, -2.43]}, "the_same_at_the_k_points_of_the_adatom's_runs,_which_can_miss_the_edges": {"r²SCAN+rVV10": [-5.83, -2.68], "HSE06+D3(BJ)": [-6.3, -2.43]}}, "free_atom": {"moment_muB": {"r²SCAN+rVV10": 6.0, "rev-vdW-DF2": 6.0, "PBEsol": 6.0, "HSE06+D3(BJ)": 6.0}}, "notes_on_the_results": {"doubts": ["In r²SCAN+rVV10, rev-vdW-DF2, PBEsol and HSE06+D3(BJ) the spin differs between a site and its saddle. The barrier assumes that it changes freely, and a crossing of the two states elsewhere on the path could lie higher."]}, "run_times": ["r²SCAN+rVV10 relaxation of a clean slab (96 atoms): 56 s on 16 vCPUs (AMD EPYC).", "search for sites and paths on the learned potential PET-OMat-S v1.0.0 (97 atoms): 137 s on 8 vCPUs (Intel Xeon).", "r²SCAN+rVV10 single points that steer the search in the DFT code, 13 runs (97 atoms): 92 to 231 s each on 16 vCPUs (AMD EPYC, AMD EPYC 9755, Intel Xeon).", "search for sites and paths on the learned potential PET-OMat-S v1.0.0, corrected to the DFT points so far, 9 runs (97 atoms): 198 to 654 s each on 8 vCPUs (AMD EPYC).", "r²SCAN+rVV10 points that settle a minimum, and its search for lower states, in the DFT code, 4 runs (97 atoms): 182 to 658 s each on 16 vCPUs (AMD EPYC, Intel Xeon).", "r²SCAN+rVV10 points that settle a saddle, and its search for lower states, in the DFT code, 9 runs (97 atoms): 232 to 6,988 s each on 16 vCPUs (AMD EPYC, Intel Xeon).", "r²SCAN+rVV10 single point of a clean slab, with the search for lower states, in the DFT code (96 atoms): 42 s on 16 vCPUs (AMD EPYC).", "r²SCAN+rVV10 states of a free atom in the DFT code (1 atoms): 31 s on 8 vCPUs (AMD EPYC).", "r²SCAN+rVV10 single point of a clean slab, for its band edges, in the DFT code (96 atoms): 10 s on one H200.", "r²SCAN+rVV10 single points for the adatom's vibrations in the DFT code, 2 runs (97 atoms): 152 to 362 s each on 16 vCPUs (AMD EPYC, Intel Xeon).", "rev-vdW-DF2 relaxation of a clean slab, 2 runs (96 atoms): 24 to 69 s each on 16 vCPUs (AMD EPYC).", "rev-vdW-DF2 single point of a clean slab, with the search for lower states, in the DFT code (96 atoms): 47 s on 16 vCPUs (AMD EPYC).", "rev-vdW-DF2 states of a free atom in the DFT code (1 atoms): 26 s on 8 vCPUs (AMD EPYC).", "rev-vdW-DF2 points that settle a minimum, and its search for lower states, in the DFT code, 3 runs (97 atoms): 143 to 244 s each on 16 vCPUs (Intel Xeon).", "rev-vdW-DF2 points that settle a saddle, and its search for lower states, in the DFT code, 3 runs (97 atoms): 113 to 162 s each on 16 vCPUs (AMD EPYC).", "PBEsol relaxation of a clean slab, 2 runs (96 atoms): 17 to 50 s each on 16 vCPUs (AMD EPYC).", "PBEsol single point of a clean slab, with the search for lower states, in the DFT code (96 atoms): 44 s on 16 vCPUs (AMD EPYC).", "PBEsol states of a free atom in the DFT code (1 atoms): 13 s on 8 vCPUs (AMD EPYC).", "PBEsol points that settle a minimum, and its search for lower states, in the DFT code, 3 runs (97 atoms): 161 to 226 s each on 16 vCPUs (Intel Xeon).", "PBEsol points that settle a saddle, and its search for lower states, in the DFT code, 3 runs (97 atoms): 177 to 611 s each on 16 vCPUs (Intel Xeon).", "HSE06+D3(BJ) single point of a clean slab, with the search for lower states, in the DFT code (96 atoms): 28 s on one H100.", "HSE06+D3(BJ) states of a free atom in the DFT code (1 atoms): 27 s on 8 vCPUs (AMD EPYC).", "HSE06+D3(BJ) single point of a clean slab, for its band edges, in the DFT code (96 atoms): 8 s on one H100.", "HSE06+D3(BJ) single points, with the search for lower states, in the DFT code (97 atoms): 105 s on one H100."]}